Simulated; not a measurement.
{"formula": "Ca2LaN2", "space_group": "R-3m", "property": "relaxed structure and formation energy", "method": {"name": "r²SCAN+rVV10", "program": "dft", "known_error": "On layered crystals in our tests, it missed measured formation enthalpies by 0.08 eV per atom and volumes by 1.9% on average. Its competing phases and elements may have used one too. Put on one zero, their energies agreed within 0.13 meV per atom in nine of ten, but about one magnetic run in fifty ended in another state."}, "notes": ["A learned potential took the relaxation's first steps, and DFT finished it. No distortion of lower symmetry was looked for, except any that an order of spins or orbitals brings, so the crystal may be unstable against one.", "The hull is built from a list of measured and predicted phases of these elements, in the same method. Most of those were relaxed by a learned potential and then loosely by DFT, which in a few left the potential's cell as it was.", "The states at the Fermi level are averaged over about 0.1 eV.", "The formation energy is relative to fcc Ca, double hcp La and N₂ molecules.", "Our list of phases has no other structure of this formula, so none was compared."], "structure": {"cell": {"a": 3.663, "c": 28.447}, "sites": [["Ca", "6c", 0, 0, 0.2357], ["La", "3a", 0, 0, 0], ["N", "6c", 0, 0, 0.3877]], "relaxed_in": "r²SCAN+rVV10", "before_relaxation": {"source": "a calculated one from the Alexandria database", "space_group": "R-3m", "cell": {"a": 3.685, "c": 28.494}, "sites": [["Ca", "6c", 0, 0, 0.2355], ["La", "3a", 0, 0, 0], ["N", "6c", 0, 0, 0.3875]]}}, "values": {"formation_energy_eV_per_atom": -1.171, "energy_above_hull_meV_per_atom": 24, "cohesive_energy_eV_per_atom": 4.82, "band_gap_eV": 0.0, "states_at_fermi_level_per_eV_per_atom": 0.16, "unenhanced_sommerfeld_coefficient_mJ_per_K2_per_mol_of_atoms": 0.37, "density_g_per_cm3": 3.72, "volume_Å3_per_atom": 22.04, "magnetic_order": "none", "dimensions_of_bonding": 2, "is_polar": false, "nearest_neighbours_Å": {"Ca–N": 2.45, "La–N": 2.62}, "neighbours": {"Ca": "3 N at 2.45 Å [CaN₃, with angles of 97°]", "La": "6 N at 2.62 Å, 6 Ca at 3.49 Å and 6 La at 3.66 Å [LaN₆ octahedron]", "N": "3 Ca at 2.45 Å and 3 La at 2.62 Å"}, "shortest_distances_of_other_pairs_Å": {"Ca–Ca": 3.66}, "lowest_mixture_of_other_formulas": [{"formula": "Ca2N", "space_group": "R-3m", "share_of_atoms": 0.6, "formation_energy_eV_per_atom": -0.931, "structure_is_from": "the Materials Project"}, {"formula": "LaN", "space_group": "I4mm", "share_of_atoms": 0.4, "formation_energy_eV_per_atom": -1.593, "structure_is_from": "our own calculations"}], "energy_above_that_mixture_meV_per_atom": 24}, "notes_on_the_results": {"notes": ["Through its 3 N, Ca shares edges with 3 La, and corners with 6 Ca (Ca–N–Ca 97°) and 3 La. Through its 6 N, La shares edges with 6 Ca and 6 La, and corners with 6 Ca.", "The strongest bonds, judged by their lengths, form layers, and the shortest contact between those is Ca–Ca at 4.46 Å.", "The LaN in the mixture lies 10 meV per atom below a measured form, which is in space group Fm-3m (COD 1537959).", "The relaxed crystal is itself among the listed phases, one from Alexandria.", "No lower state came from starting with parallel spins."]}, "run_times": {"relaxation_and_ground_state": ["The learned potential PET-MAD, first guess at the structure, which DFT may not use (5 atoms): 13 s on 4 vCPUs (Intel Xeon).", "r²SCAN+rVV10 single point, 4 runs (5 atoms): from 7 s (432 k-points, light settings) to 12 s (432 k-points, spin-polarised, light settings) on 4 vCPUs (AMD EPYC), summing to 37 s.", "r²SCAN+rVV10 relaxation (5 atoms, 432 k-points, 6 steps): 14 s on 4 vCPUs (AMD EPYC).", "r²SCAN+rVV10 relaxation (5 atoms, 784 k-points, 3 steps): 8 s on 16 vCPUs (AMD EPYC).", "r²SCAN+rVV10 single point with band energies (5 atoms, 432 k-points, bands at 267 k-points): 9 s on 16 vCPUs (AMD EPYC).", "Together these used 8.8 vCPU-minutes."]}}